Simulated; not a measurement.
{"formula": "Ti2Se", "space_group": "Pnnm", "property": "surface energy and work function", "of": {"face": "(1 0 0)", "termination": "Se, with TiSe at 0.78 Å beneath it as cut"}, "method": {"name": "r²SCAN on a slab", "program": "dft", "known_error": "In our r²SCAN tests on four faces of Fe and Ni, work functions were 0.25 to 1.0 eV too low, and Fe's mean surface energy matched measurement; other magnets' are untested."}, "notes": ["Those differ slightly, which adds to the error of any difference between the runs, and can by itself fail a check.", "The slab was started in the crystal's magnetic order, and no other was tried at the face.", "The surface stress is rough: in our test on one face of a metal, it went from 0.8 to 1.9 N/m with the mesh and the thickness.", "The cut isn't flat, but goes round some atoms.", "The cut breaks 24.1 Ti–Se (2.54 to 2.84 Å) and 24.1 Ti–Ti (3.13 to 3.45 Å) bonds per nm², for the two new faces together.", "The slab is bare and stoichiometric. A learned potential (PET-OMat) chose its cut and starting positions, from which r²SCAN relaxed it. A reconstruction may have been missed, and no other thickness was tried."], "caution": "Some of these results are doubtful; see the notes after them.", "structure": {"cell": {"a": 11.722, "b": 14.488, "c": 3.439}, "sites": [["Ti", "4g", 0.0291, 0.1086, 0], ["Ti", "4g", 0.0867, 0.5765, 0], ["Ti", "4g", 0.3129, 0.7055, 0], ["Ti", "4g", 0.3554, 0.4795, 0], ["Ti", "4g", 0.3861, 0.9257, 0], ["Ti", "4g", 0.4069, 0.2382, 0], ["Se", "4g", 0.0662, 0.294, 0], ["Se", "4g", 0.1878, 0.8501, 0], ["Se", "4g", 0.2544, 0.0863, 0]], "relaxed_in": "r²SCAN", "starting_structure": "a measured one from the Crystallography Open Database", "slab": {"atoms": 72, "thickness_A": 11.7, "surface_cell": {"a": 6.88, "b": 14.49, "gamma": 90.0}}}, "values": {"surface_energy_J_per_m2": 1.13, "work_function_eV": 3.9, "tensile_surface_stress_averaged_over_directions_N_per_m": 0.3, "outer_atoms_move_out_from_slab_middle_A": {"Se": 0.03}}, "ground_state": {"method": "r²SCAN", "program": "dft", "energy_above_hull_meV_per_atom": 0, "magnetic_order": "antiferromagnetic", "kind_of_order_is_decided_in_this_method": false}, "notes_on_the_results": {"notes": ["The final run, on a finer mesh than the relaxation's, leaves forces of up to 0.16 eV/Å, so the moves are rough.", "Another cut of this face gives 1.14 J/m².", "The remaining notes are on the crystal's structure and ground state.", "The magnetic order is undecided, since the lowest states are too close to rank with confidence. Only some starts reach its moments, and DFT often gives such a metal moments that the real one lacks, so this one's may not be real."]}, "run_times": {"this_property": ["The learned potential PET-OMat, first guess at the structure, which DFT may not use (72 atoms): 13 s on 4 vCPUs (AMD EPYC).", "The learned potential PET-OMat, screening and relaxations of candidate slabs, 2 runs (at most 96 atoms): 46 s (1 face) and 51 s (2 faces) on 16 vCPUs (Intel Xeon).", "r²SCAN relaxation in a fixed cell (72 atoms, 18 k-points, spin-polarised, cell with vacuum, 5 steps): 1.8 h on 16 vCPUs (AMD EPYC).", "r²SCAN single point, 3 runs (72 atoms, spin-polarised): from 6.4 min (200 k-points) to 8.3 min (32 k-points, cell with vacuum) on 32 vCPUs (AMD EPYC), summing to 22 min.", "r²SCAN single point, 2 runs (72 atoms, spin-polarised, cell with vacuum): 5.3 min (32 k-points) and 5.3 min (40 k-points) on 16 vCPUs (AMD EPYC).", "r²SCAN relaxation in a fixed cell, 2 runs (72 atoms, spin-polarised, cell with vacuum, 6 steps): 6.5 min (18 k-points) and 9.8 min (24 k-points) on 16 vCPUs (AMD EPYC).", "Together these used 48 vCPU-hours.", "These runs were for 3 cuts of its faces together."]}}